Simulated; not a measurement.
{"formula": "KBaB5O9", "space_group": "P2_1/c", "property": "relaxed structure and ground state", "method": {"name": "LDA", "program": "dft", "in_general": "The crystal is relaxed with density functional theory in a plane-wave PAW code, using LDA, the local density approximation, with spin. DFT starts from a learned potential's guess (PET-MAD or PET-OMat) where that lies near the starting structure, and from the starting structure too where the guess goes far. A few collinear magnetic orders are tried wherever a moment survives, and the relaxation keeps the starting symmetry unless such an order lowers it. All this is at 0 K, for perfectly ordered crystals, without zero-point energy, spin–orbit coupling, a Hubbard U or long-range dispersion forces.", "caveats": ["Its PAW files were made for PBE, and in tests two programs' LDA formation energies typically differed by 0.01 eV per atom, and by 0.02 in oxides."]}, "structure": {"cell": {"a": 6.604, "b": 14.234, "c": 8.278, "beta": 104.71}, "sites": [["K", "4e", 0.0344, 0.0869, 0.3462], ["Ba", "4e", 0.4047, 0.7259, 0.4378], ["B", "4e", 0.048, 0.1502, 0.8673], ["B", "4e", 0.0856, 0.2458, 0.6256], ["B", "4e", 0.2946, 0.5582, 0.7285], ["B", "4e", 0.334, 0.1151, 0.7319], ["B", "4e", 0.4159, 0.5502, 0.1669], ["O", "4e", 0.0085, 0.1799, 0.0258], ["O", "4e", 0.0154, 0.7289, 0.7526], ["O", "4e", 0.0865, 0.5696, 0.6929], ["O", "4e", 0.2483, 0.1909, 0.6078], ["O", "4e", 0.2645, 0.1282, 0.8808], ["O", "4e", 0.2797, 0.0248, 0.6512], ["O", "4e", 0.353, 0.6388, 0.1381], ["O", "4e", 0.3706, 0.0302, 0.2762], ["O", "4e", 0.4337, 0.6296, 0.7239]], "relaxed_in": "LDA", "starting_structure": "a measured one from the Crystallography Open Database", "before_relaxation": {"space_group": "P2_1/c", "cell": {"a": 6.668, "b": 14.511, "c": 8.419, "beta": 105.09}, "sites": [["K", "4e", 0.0321, 0.0855, 0.3367], ["Ba", "4e", 0.4094, 0.7298, 0.4426], ["B", "4e", 0.044, 0.1542, 0.8642], ["B", "4e", 0.084, 0.2439, 0.6209], ["B", "4e", 0.295, 0.5611, 0.7278], ["B", "4e", 0.335, 0.1143, 0.7321], ["B", "4e", 0.42, 0.5474, 0.1748], ["O", "4e", 0.0111, 0.1848, 0.0195], ["O", "4e", 0.0153, 0.7304, 0.7581], ["O", "4e", 0.0897, 0.5746, 0.6933], ["O", "4e", 0.2464, 0.1877, 0.6057], ["O", "4e", 0.2609, 0.1304, 0.878], ["O", "4e", 0.2828, 0.0259, 0.6571], ["O", "4e", 0.362, 0.6354, 0.1487], ["O", "4e", 0.3672, 0.0254, 0.271], ["O", "4e", 0.4356, 0.6317, 0.7207]]}}, "values": {"volume_Å3_per_atom": 11.76, "density_g_per_cm3": 3.3, "formation_energy_eV_per_atom": -2.856, "band_gap_eV": 5.11, "least_direct_gap_eV": 5.11, "magnetic_order": "none"}, "measured": ["Measured at an unlisted temperature: a = 6.668 Å, b = 14.511 Å, c = 8.419 Å and β = 105.09° (Mutailipu et al., Inorganic Chemistry, 2016; COD 4348978). The relaxed volume is 4.3% smaller. In the measured cell, the relaxed fractional coordinates put every atom within 0.11 Å of its measured place."], "notes_on_the_results": {"notes": ["Relaxed KBaB₅O₉: space group P2_1/c, 64 atoms in the primitive cell, 11.76 Å³ per atom, 3.30 g/cm³", "Neighbours: K has 8 O at 2.56 to 2.93 Å. Ba has 8 O at 2.62 to 2.90 Å. B1 and B4 have 4 O at 1.43 to 1.50 Å. B2, B3 and B5 have 3 O at 1.33 to 1.40 Å. O1, O2 and O4 have 2 B at 1.36 to 1.50 Å (121 to 130° apart), 1 Ba at 2.69 to 2.90 Å and 1 K at 2.71 to 2.93 Å. O3 and O8 have 2 B at 1.34 to 1.46 Å (123 to 132° apart) and 1 K at 2.56 to 2.63 Å. O5 has 2 B at 1.43 and 1.44 Å (119° apart) and 1 Ba at 2.70 Å. O6 has 2 B at 1.38 and 1.45 Å (124° apart) and 2 K at 2.62 and 2.78 Å. O7 has 1 B at 1.33 Å, 2 Ba at 2.62 and 2.72 Å and 1 K at 2.70 Å. O9 has 2 B at 1.38 and 1.50 Å (123° apart) and 2 Ba at 2.70 and 2.75 Å. The shortest K–B distance is 2.99 Å, Ba–B 3.17 Å, K–K 3.66 Å and K–Ba 3.79 Å.", "Formation energy: −2.856 eV per atom, from bcc K (space group Im-3m), bcc Ba (space group Im-3m), α-rhombohedral B (space group R-3m) and O₂ molecules.", "Magnetism: no moments survive from a start with parallel spins.", "Band gap (LDA): 5.11 eV, direct, at Γ. The valence bands are as high at a point near k = (0, 0.33, 0), to within 0.01 eV. Here k is in the reciprocal axes of the conventional cell."]}, "run_times": {"this_calculation": ["The learned potential PET-MAD, first guess at the structure, which DFT may not use (64 atoms): 30 s on 4 vCPUs (AMD EPYC).", "LDA single point, 2 runs (64 atoms): 25 s (60 k-points) and 39 s (12 k-points, spin-polarised) on 16 vCPUs (Intel Xeon).", "LDA relaxation (64 atoms, 12 k-points, 7 steps): 19 s on 16 vCPUs (AMD EPYC).", "LDA single point with band energies, 2 runs (64 atoms, 12 k-points): 13 s (bands at 19 k-points) and 38 s (bands at 81 k-points) on 16 vCPUs (AMD EPYC).", "Together these used 38 vCPU-minutes."]}}